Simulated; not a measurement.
{"formula": "Cu2MgSnSe4", "space_group": "I-42m", "property": "lattice thermal conductivity", "of": {"temperature_K": 300}, "method": {"name": "the phonons' Boltzmann equation with three-phonon, four-phonon and isotope scattering, and wave-like tunnelling between branches, on forces from r²SCAN", "program": "The DFT code, phono3py 4.13 and FourPhonon 1.3, with our own scripts for the force constants", "known_error": "In our test of r²SCAN near 300 K on 44 crystals that are bonded in three dimensions, it lay typically 13% above single crystals' measured values and 50% above polycrystals', and one in ten was off by a factor of 2."}, "notes": ["The crystal is taken as perfectly ordered, and any mixing of its elements on one kind of site, as in a solid solution, would usually lower the conductivity, and greatly if their masses differ widely.", "The conductivity is a mean over directions, for the perfect lattice as it is at 0 K, whether or not that survives to this temperature.", "The force constants were fitted to the forces in 140 randomly displaced supercells, without the long-range forces of Born charges, for which the crystal's gap in r²SCAN is too narrow.", "The strongest bonds set the cubic forces' share, which says little of a loosely held atom.", "The carriers' medians are weighted by the heat that each mode carries, and that of the free path needn't be the product of the other two. These medians follow whichever modes still carry the heat, so more scattering can raise them.", "Branches are counted from the lowest at each wavevector.", "The phonons' mesh has 1,210 wavevectors, and a listed mode's share of the heat is that of all its equivalent wavevectors together. The modes nearest Γ also stand for the longer waves that the mesh misses, so their shares, and those of the lowest frequencies, depend on the mesh. The four-phonon rates are sampled at random, so the lifetime and share of a mode that is scattered mostly that way can be far off.", "Tunnelling between branches is in the conductivity, and is left out of the shares of the heat and of the medians.", "Wavevectors q are in the reciprocal axes of the conventional cell.", "The values leave out spin–orbit coupling.", "The remaining notes are on the crystal's structure and ground state.", "r²SCAN puts Cu's and Ag's filled d levels too high, so such a compound's gap is typically 0.6 to 1.1 eV too narrow, and can close."], "values": {"conductivity_W_per_m_K": 4.7, "conductivity_by_axis_W_per_m_K": {"a": 5.0, "b": 5.0, "c": 4.3}, "isotopically_pure_conductivity_W_per_m_K": 4.8, "conductivity_in_100_nm_grains_W_per_m_K": 2.0, "conductivity_by_axis_within_one_100_nm_grain_W_per_m_K": {"a": 2.2, "b": 2.2, "c": 1.6}, "frequency_below_which_heat_is_carried_in_100_nm_grains_cm-1": {"50%": 40, "90%": 85}, "percent_of_heat_by_the_lowest_three_branches_in_100_nm_grains": 71, "lattice_thermal_diffusivity_mm2_per_s": 2.9, "isochoric_heat_capacity_MJ_per_m3_K": 1.64, "heat_carriers": {"median_free_path_nm": 170, "median_speed_km_per_s": 2.1, "median_lifetime_ps": 77, "percent_of_heat_capacity_that_carries_half_the_heat": 0.34}, "frequency_below_which_heat_is_carried_cm-1": {"50%": 24, "90%": 64}, "percent_of_heat_by_frequency_cm-1": {"0 to 20": 31, "20 to 30": 29, "30 to 40": 16, "40 to 50": 9, "50 to 60": 4, "60 to 70": 4, "70 to 80": 2, "80 to 90": 2, "over 90": 4}, "percent_of_heat_by_branch": {"1": 34, "2": 31, "3": 22, "4": 2, "5": 2, "6": 2, "7 to 24": 7}, "modes_that_carry_the_most_heat": [{"branch": 3, "at": "q = (1/11, 0, 0)", "equivalent_wavevectors": 4, "frequency_cm-1": 20, "speed_km_per_s": 3.8, "lifetime_ps": 180, "percent_of_heat": 7.2}, {"branch": 1, "at": "q = (1/11, 0, 0)", "equivalent_wavevectors": 4, "frequency_cm-1": 12, "speed_km_per_s": 2.3, "lifetime_ps": 330, "percent_of_heat": 4.8}, {"branch": 2, "at": "q = (1/11, 0, 0)", "equivalent_wavevectors": 4, "frequency_cm-1": 13, "speed_km_per_s": 2.5, "lifetime_ps": 280, "percent_of_heat": 4.6}, {"branch": 2, "at": "q = (1/11, 0, 1/5)", "equivalent_wavevectors": 8, "frequency_cm-1": 19, "speed_km_per_s": 2.4, "lifetime_ps": 140, "percent_of_heat": 4.0}, {"branch": 1, "at": "q = (1/11, 0, 1/5)", "equivalent_wavevectors": 8, "frequency_cm-1": 13, "speed_km_per_s": 1.6, "lifetime_ps": 290, "percent_of_heat": 3.9}, {"branch": 3, "at": "q = (0, 0, 1/5)", "equivalent_wavevectors": 2, "frequency_cm-1": 23, "speed_km_per_s": 3.9, "lifetime_ps": 150, "percent_of_heat": 3.4}, {"branch": 3, "at": "q = (1/11, 0, 1/5)", "equivalent_wavevectors": 8, "frequency_cm-1": 33, "speed_km_per_s": 4.0, "lifetime_ps": 43, "percent_of_heat": 3.3}, {"branch": 2, "at": "q = (1/11, 1/11, 1/5)", "equivalent_wavevectors": 8, "frequency_cm-1": 18, "speed_km_per_s": 1.8, "lifetime_ps": 200, "percent_of_heat": 2.8}], "heat_capacity_weighted_anharmonic_linewidth_percent_of_frequency": 2.7, "cubic_forces_at_classical_thermal_displacements_percent_of_harmonic": 22, "four_phonon_percent_of_heat_carrying_phonons_scattering": 18, "tunnelling_percent_of_conductivity": 2}, "structure": {"cell": {"a": 5.799, "c": 11.425}, "sites": [["Cu", "4d", 0, 0.5, 0.25], ["Mg", "2a", 0, 0, 0], ["Sn", "2b", 0, 0, 0.5], ["Se", "8i", 0.2505, 0.2505, 0.1373]], "relaxed_in": "r²SCAN", "starting_structure": "a calculated one from the Open Quantum Materials Database"}, "ground_state": {"method": "r²SCAN", "program": "dft", "energy_above_hull_meV_per_atom": 20, "magnetic_order": "none"}, "notes_on_the_results": {"notes": ["The conductivity would be 23% higher without four-phonon scattering, and 1% lower in the relaxation-time approximation.", "Our own correction for the longest sound waves, which phono3py's mesh samples poorly, gives 18% of the conductivity.", "The grains' walls are taken to scatter every phonon. The conductivity in grains includes 0.10 W/(m K) of tunnelling, which was calculated again with the walls' scattering added to the modes' widths. The values by axis within one grain include tunnelling.", "By the fitted force constants, the lowest optical mode at Γ is 57 cm⁻¹, moving the atoms mostly perpendicular to c, with 43% of its kinetic energy on Se, 33% on Cu and 18% on Sn; and the lowest mode of the waves that double the cell, at q = (1/2, 1/2, 0), is 41 cm⁻¹, moving the atoms mostly perpendicular to c, with 54% of its kinetic energy on Cu and 46% on Se. A mode can be low because its atoms are heavy, so these shares needn't show which atom is held most loosely.", "A separate calculation of its harmonic spectrum, by frozen waves, found no imaginary mode at its own wavevectors."]}, "run_times": {"this_property": ["Drawing of randomly displaced supercells: 1 s on 4 vCPUs (AMD EPYC).", "r²SCAN single point, 144 runs: from 14 s (32 atoms, 24 k-points) to 64 s (40 atoms, 60 k-points) on 16 vCPUs (AMD EPYC), summing to 61 min.", "phono3py and FourPhonon, phonon Boltzmann transport with three-phonon scattering and randomly sampled four-phonon processes, after a fit of force constants to given forces (8 atoms, 1,210 three-phonon q-points): 2.6 min on 16 vCPUs (AMD EPYC).", "Together these used 17 vCPU-hours."]}}